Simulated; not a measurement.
{"formula": "Li3In2(PO4)3", "space_group": "R-3", "property": "band gap under pressure", "method": {"name": "r²SCAN, from cells of slightly less and more volume with the shape and atoms relaxed, at 0 K", "program": "dft", "known_error": "In our tests of r²SCAN on nine mostly stiff crystals without moments, the gap's dE/d ln V was on average 1.0 eV from the measured one and its dE/dP 7 meV per GPa, though a soft crystal's error per GPa can be many times that."}, "notes": ["The remaining notes are on the crystal's structure and ground state.", "The gap in r²SCAN is typically 20 to 30% too narrow, by our tests."], "structure": {"cell": {"a": 8.535, "c": 23.322}, "sites": [["Li", "18f", 0.0193, 0.3781, 0.2137], ["In", "6c", 0, 0, 0.1544], ["In", "6c", 0, 0, 0.3539], ["P", "18f", 0.0007, 0.7033, 0.2489], ["O", "18f", 0.0051, 0.7988, 0.3033], ["O", "18f", 0.0652, 0.8388, 0.5878], ["O", "18f", 0.0783, 0.5684, 0.8654], ["O", "18f", 0.0931, 0.5645, 0.563]], "relaxed_in": "r²SCAN", "starting_structure": "a calculated one from the Materials Project"}, "values": {"gap_slope_with_pressure_meV_per_GPa": 58.9, "gap_slope_with_log_volume_eV": -5.55, "least_direct_gap_slope_with_log_volume_eV": -6.16, "hydrostatic_bulk_modulus_GPa": 94.2}, "ground_state": {"method": "r²SCAN", "program": "dft", "energy_above_hull_meV_per_atom": 8, "band_gap_eV": 4.75, "magnetic_order": "none"}, "notes_on_the_results": {"notes": ["With 2% less and more volume (steps of 0.02 in ln V), and the shape and atoms relaxed, the pressure changes by +1.96 and −1.80 GPa, which is a bulk modulus of 94.2 GPa. Each 1% of volume changes a by 0.28% and c by 0.44%.", "The r²SCAN gap changes by +109 meV when squeezed and by −114 meV when stretched, so dE/d ln V is −5.55 eV and dE/dP is 58.9 meV per GPa.", "The least direct gap changes by +121 meV when squeezed and by −126 meV when stretched, so its dE/d ln V is −6.16 eV and its dE/dP is 65.3 meV per GPa."]}, "run_times": {"this_property": ["r²SCAN relaxation in a fixed cell, 5 runs (40 atoms, 98 k-points): from 15 s (1 step) to 40 s (6 steps) on 16 vCPUs (AMD EPYC), summing to 2.1 min.", "r²SCAN single point with band energies, 3 runs (40 atoms, 25 k-points, bands at 32 k-points): 8 to 15 s each on 16 vCPUs (AMD EPYC), summing to 37 s.", "Together these used 44 vCPU-minutes."]}}